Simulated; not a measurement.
{"formula": "La2Au3Ge", "space_group": "Pmm2", "property": "Mössbauer parameters", "of": {"nucleus": "197Au"}, "method": {"name": "r²SCAN", "program": "dft", "known_error": "Those of linear gold(I) were 11 to 38% too small, and those of square-planar gold(III) up to 1.9 mm/s off, most of all where the measured one is near zero."}, "notes": ["Spin–orbit coupling is left out, which can move the gradients at and beside Au. In our tests it moved some heavy elements' by next to nothing, and Bi's in Bi₂Se₃ by over half.", "The line was fitted to shifts from −1.47 to +2.45 mm/s, so one outside that range may be further off."], "values": {"sites": {"Au1": {"isomer_shift_mm_per_s": null, "quadrupole_splitting_mm_per_s": 4.9, "Vzz_1e21_V_per_m2": 44.2, "asymmetry": 0.53, "Vzz_axis": "along a"}, "Au2": {"isomer_shift_mm_per_s": null, "quadrupole_splitting_mm_per_s": 4.8, "Vzz_1e21_V_per_m2": 45.2, "asymmetry": 0.1, "Vzz_axis": "along a"}, "Au3": {"isomer_shift_mm_per_s": null, "quadrupole_splitting_mm_per_s": 4.71, "Vzz_1e21_V_per_m2": 43.6, "asymmetry": 0.34, "Vzz_axis": "along a"}}}, "structure": {"cell": {"a": 3.845, "b": 4.551, "c": 8.231}, "sites": [["La", "1a", 0, 0, 0], ["La", "1b", 0, 0.5, 0.4985], ["Au", "1c", 0.5, 0, 0.3399], ["Au", "1c", 0.5, 0, 0.6765], ["Au", "1d", 0.5, 0.5, 0.1505], ["Ge", "1d", 0.5, 0.5, 0.8294]], "relaxed_in": "r²SCAN", "starting_structure": "a calculated one from the Alexandria database"}, "ground_state": {"method": "r²SCAN", "program": "dft", "energy_above_hull_meV_per_atom": 30, "magnetic_order": "none"}, "notes_on_the_results": {"notes": ["The parameters are for atoms at rest. Velocities are for the γ ray of 77.3 keV. The splitting has the sign of eQVzz, for the ground level's tabulated quadrupole moment Q of +547 mb (Stone, IAEA, INDC(NDS)-0833, 2021). A site's number counts its element's sites in the structure's order.", "At Au1 the isomer shift comes out as +5.15 mm/s.", "At Au2 the isomer shift comes out as +4.45 mm/s.", "At Au3 the isomer shift comes out as +5.09 mm/s.", "By Löwdin's projections in the DFT code, Au1's d orbitals hold 9.63 electrons, and dxy + dx²−y² − (dxz + dyz)/2 − dz² is −0.02, with z along the axis of Vzz; Au2's d orbitals hold 9.58 electrons, and dxy + dx²−y² − (dxz + dyz)/2 − dz² is −0.06, with z along the axis of Vzz; Au3's d orbitals hold 9.61 electrons, and dxy + dx²−y² − (dxz + dyz)/2 − dz² is −0.03, with z along the axis of Vzz. These counts move charge from anions to cations, so they compare only between sites with like neighbours, and to about 0.03 electron. A positive imbalance makes Vzz more positive, but uneven p orbitals, which aren't counted, often outweigh it.", "The isomer shift is against a source in Pt, from the density at the nucleus by a straight line that is fitted to the measured shifts of 12 sites. It misses those by nearly a fifth of their range, so the shift isn't given as a value.", "The remaining notes are on the crystal's structure and ground state.", "Another structure of this formula, one from Alexandria in space group Fmmm, lies 12 meV per atom below the crystal."]}, "run_times": {"this_property": ["r²SCAN single point with electric field gradients (6 atoms, 2,730 k-points): 4.2 min on 4 vCPUs (Intel Xeon).", "r²SCAN single point with electric field gradients on a coarser k-mesh as a check (6 atoms, 1,320 k-points): 87 s on 4 vCPUs (Intel Xeon).", "r²SCAN single point (6 atoms, 630 k-points): 51 s on 4 vCPUs (Intel Xeon).", "Together these used 26 vCPU-minutes."]}}